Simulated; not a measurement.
{"formula": "MgCu2", "space_group": "Fd-3m", "property": "relaxed structure and ground state", "method": {"name": "r²SCAN+D3", "program": "dft", "in_general": "The crystal is relaxed with density functional theory in a plane-wave PAW code, using r²SCAN+D3, with spin. That is r²SCAN, a meta-GGA functional, with the D3(BJ) correction for dispersion forces. DFT starts from a learned potential's guess (PET-MAD or PET-OMat) where that lies near the starting structure, and from the starting structure too where the guess goes far. A few collinear magnetic orders are tried wherever a moment survives, and the relaxation keeps the starting symmetry unless such an order lowers it. All this is at 0 K, for perfectly ordered crystals, without zero-point energy, spin–orbit coupling or a Hubbard U. D3 adds an attraction between pairs of atoms, whose strength goes by their elements and their numbers of neighbours. It is used with Becke–Johnson damping and without its three-body term. D4 has one, but its pair terms differ too, since they depend on charges and have other fitted numbers. In the binding between layers, chains or molecules, that difference outweighed the triples in about half of 38 crystals that we compared. For some elements the pairs' strength can change abruptly with the number of neighbours, which put steps of up to 75 meV per atom in the energies of their measured crystals as we scaled the cells. Such steps turned up with Cr, Mn, Fe, Co, Ni, Ge, Mo, Tc, Ru, Pd, In, Sn, W, Re, Tl and Pb, though seldom with some of them."}, "structure": {"origin_choice": 2, "cell": {"a": 6.9}, "sites": [["Mg", "8a", 0.125, 0.125, 0.125], ["Cu", "16d", 0.5, 0.5, 0.5]], "relaxed_in": "r²SCAN+D3", "starting_structure": "a measured one from the Crystallography Open Database", "before_relaxation": {"space_group": "Fd-3m", "origin_choice": 2, "cell": {"a": 7.021}, "sites": [["Mg", "8a", 0.125, 0.125, 0.125], ["Cu", "16d", 0.5, 0.5, 0.5]]}}, "values": {"volume_Å3_per_atom": 13.69, "density_g_per_cm3": 6.12, "formation_energy_eV_per_atom": -0.12, "band_gap_eV": 0.0, "magnetic_order": "none"}, "measured": ["Measured at an unlisted temperature: a = 7.021 Å (Zeitschrift für Metallkunde 43, 396, 1952; COD 1524810). The relaxed volume is 5.1% smaller."], "notes_on_the_results": {"notes": ["Relaxed MgCu₂: space group Fd-3m, 6 atoms in the primitive cell, 13.69 Å³ per atom, 6.12 g/cm³", "Neighbours: Mg has 12 Cu at 2.86 Å and 4 Mg at 2.99 Å. Cu has 6 Cu at 2.44 Å and 6 Mg at 2.86 Å [icosahedron].", "Formation energy: −0.120 eV per atom, from hcp Mg (space group P6_3/mmc) and fcc Cu (space group Fm-3m).", "Magnetism: no moments. No lower state came from starting with parallel spins.", "Band gap (r²SCAN+D3): none, so it is a metal. The density of states at the Fermi level, averaged over about 0.1 eV, is 0.39 per eV per atom."]}, "run_times": {"this_calculation": ["r²SCAN+D3 single point, 5 runs (6 atoms): from 4 s (7×7×7 k-mesh, light settings) to 19 s (7×7×7 k-mesh, spin-polarised, light settings) on 4 vCPUs (AMD EPYC), summing to 52 s.", "r²SCAN+D3 relaxation (6 atoms, 432 k-points, 5 steps): 23 s on 4 vCPUs (AMD EPYC).", "r²SCAN+D3 single point with band energies (6 atoms, 8×8×8 k-mesh, bands at 108 k-points): 13 s on 4 vCPUs (AMD EPYC).", "s-dftd3, D3 dispersion energies at several volumes (6 atoms): 1 s on 4 vCPUs (AMD EPYC).", "Together these used 5.9 vCPU-minutes."]}}